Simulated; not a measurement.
{"formula": "NaMgVCl6", "space_group": "P-31c", "property": "effective masses", "method": {"name": "r²SCAN+U without spin–orbit coupling or phonons, as the bare bands' conductivity masses, averaged over each edge's carriers at 300 K", "program": "The DFT code and BoltzTraP2 26.3.1"}, "notes": ["A carrier's mass is the harmonic mean over directions.", "The distance to the next band is the least at one k-point, among the states within 0.1 eV of the edge.", "A density-of-states mass is that of one band with both spins which would hold as many carriers.", "The moments are held in their order, which a real crystal may have lost at 300 K. Another order, even of nearly the same energy, can halve or double a heavy mass.", "These masses can depend strongly on the U, and with the same U two codes differed by a quarter in one of our tests. Real carriers in such a crystal may hop as small polarons, which are left out.", "The remaining notes are on the crystal's structure and ground state.", "In our tests on five chlorides and bromides, the gap in r²SCAN with a U was up to 1.5 eV too narrow.", "r²SCAN+U can choose the wrong magnetic order, or give one to a crystal that really has none."], "caution": "Some of these results are doubtful; see the notes after them.", "values": {"electron_mass_mₑ": 6.1, "electron_masses_by_direction_mₑ": {"in the ab plane": 5.3, "along c": 8.7}, "electron_density_of_states_mass_mₑ": 3.0, "effective_density_of_conduction_states_at_300_K_per_cm3": 1.3e+20, "conduction_bottom_at": "Γ", "distance_to_the_next_conduction_band_of_its_spin_eV": 0.0, "distance_to_the_conduction_bottom_of_the_other_spin_eV": 1.24, "hole_mass_mₑ": 6.0, "hole_masses_by_direction_mₑ": {"in the ab plane": 4.2, "along c": 38}, "hole_density_of_states_mass_mₑ": 6.6, "effective_density_of_valence_states_at_300_K_per_cm3": 4.3e+20, "valence_top_at": "M", "distance_to_the_next_valence_band_of_its_spin_eV": 0.0, "distance_to_the_valence_top_of_the_other_spin_eV": 0.93}, "structure": {"cell": {"a": 6.315, "c": 12.161}, "sites": [["Na", "2b", 0, 0, 0], ["Mg", "2c", "1/3", "2/3", 0.25], ["V", "2d", "2/3", "1/3", 0.25], ["Cl", "12i", 0.012, 0.3639, 0.6377]], "relaxed_in": "r²SCAN+U (U = 1 eV on V)", "starting_structure": "a calculated one from the Alexandria database"}, "ground_state": {"method": "r²SCAN+U", "program": "dft", "energy_above_hull_meV_per_atom": 0, "magnetic_order": "ferromagnetic", "kind_of_order_is_decided_in_this_method": false}, "notes_on_the_results": {"notes": ["The gap of these bands, 1.43 eV, is well under HSE06's, 2.86, but HSE06 can overstate the gaps of such compounds, so either may be the nearer.", "The remaining notes are on the crystal's structure and ground state.", "The magnetic order is undecided, since the lowest states are too close to rank with confidence.", "The gap depends on the order: in r²SCAN+U and on the same k-points, another state, with opposed spins and no net moment, has a gap that is 0.17 eV wider."], "on_the_method": {"known_error": "We have no test on magnets or on bands as narrow as its electrons' and holes', whose masses depend strongly on the functional and the U, and whose real carriers often hop as small polarons."}}, "run_times": {"this_property": ["r²SCAN+U single point with band energies, 4 runs (18 atoms, 108 k-points, spin-polarised): from 18 s (bands at 28 k-points) to 2.1 min (bands at 320 k-points) on 16 vCPUs, summing to 3.5 min.", "BoltzTraP2, band interpolation and Boltzmann transport (18 atoms, 6 bands, 135 irreducible k-points): 4 s on 4 vCPUs (AMD EPYC).", "Together these used 57 vCPU-minutes."]}}